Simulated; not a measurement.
{"formula": "AgInI4", "space_group": "I-4", "property": "refractive index and optical absorption", "method": {"name": "r²SCAN+rVV10 by independent particles, moved to HSE06's gap, without excitons, local fields, phonons or spin–orbit coupling", "program": "dft", "known_error": "In our tests on 54 crystals with direct gaps over 1.2 eV, it missed the refractive index measured below the gap by 3% on average, while Abbe numbers were about a quarter too high, and absorption near the edge was often only half the measured."}, "notes": ["The onsets share the error of HSE06's gap. In our tests on 80 compounds of Cu or Ag, HSE06 missed the measured gap by 0.35 eV on average, and was usually too narrow.", "The remaining notes are on the crystal's structure and ground state.", "r²SCAN+rVV10 puts Cu's and Ag's filled d levels too high, so such a compound's gap is typically 1 to 2 eV too narrow, and can close.", "With spin–orbit coupling a gap in r²SCAN+rVV10 is usually too narrow, so it needn't be nearer the real one than the gap without."], "caution": "Some of these results are doubtful; see the notes after them.", "values": {"refractive_index_at_long_wavelengths": 2.14, "electronic_permittivity": 4.57, "refractive_index_at_589_nm": 2.26, "birefringence_at_long_wavelengths": 0.007, "birefringence_at_589_nm": 0.003, "abbe_number": 10, "onset_of_direct_absorption_at_1_per_μm_eV": 2.85, "onset_above_band_gap_eV": 0.03, "onset_of_direct_absorption_at_10_per_μm_eV": 3.32, "direct_absorption_at_589_nm_per_μm": 0, "efficiency_of_an_ideal_solar_cell_0.5_μm_thick_by_direct_absorption_percent": 6.4}, "structure": {"cell": {"a": 6.283, "c": 12.161}, "sites": [["Ag", "2a", 0, 0, 0], ["In", "2c", 0, 0.5, 0.25], ["I", "8g", 0.2378, 0.2261, 0.3757]], "relaxed_in": "r²SCAN+rVV10", "starting_structure": "a calculated one, made by putting other elements into a structure from the Materials Project or the Crystallography Open Database and relaxing it with the learned potential PET-OMat"}, "ground_state": {"method": "r²SCAN+rVV10", "program": "dft", "energy_above_hull_meV_per_atom": 0, "magnetic_order": "none"}, "notes_on_the_results": {"notes": ["Every transition is moved up by 0.61 eV, which makes the least direct gap 2.82 eV, as in HSE06. That is also its band gap.", "The transition across r²SCAN+rVV10's least direct gap, at Γ, is allowed: its Kane energy 2|p|²/m is 3.67 eV, as a mean over polarisations (3.4 across c and 4.1 along c). That is summed over the 3 transitions within about 0.03 eV of the lowest.", "The polarisations' onsets lie close together: their spread, from where one reaches 1 per μm to where all do, is 0.03 eV.", "Up to 10 eV, the mean ε₂, smoothed by 0.1 eV, has 5 peaks, of which the lowest in energy and the most prominent are 2.3 at 3.5 eV, 6.5 at 5.4 eV, 5.9 at 6.3 eV and 6.5 at 8.2 eV.", "Sunlight (AM1.5G) offers 3.0 mA/cm² above the band gap of 2.82 eV, of which a film 500 nm thick on a mirror, with no reflection at its front, absorbs 2.8. With only the radiative loss of a perfect absorber with that gap, a film's efficiency would be 6.4%.", "Spin–orbit coupling, which is left out, narrows the least direct gap by 0.33 eV, and may move the onsets by as much. The Abbe number would be lower, with the edge so near to blue light. A solar cell's efficiency could be far from this one."]}, "run_times": {"this_property": ["HSE06 single point with band energies (6 atoms, 4×4×4 k-mesh, bands at 2 k-points): 18 s on 16 vCPUs (AMD EPYC).", "r²SCAN+rVV10 single point with independent-particle optics (6 atoms, 75 k-points, 91 bands, k·p interpolation between the k-points): 46 s on 4 vCPUs (Intel Xeon).", "r²SCAN+rVV10 single point with independent-particle optics (6 atoms, 75 k-points, 1 k-point for the optics, 14 empty bands): 44 s on 4 vCPUs (AMD EPYC).", "Together these used 11 vCPU-minutes."]}}